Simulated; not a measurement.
{"formula": "Ac2Sn2O7", "space_group": "Fd-3m", "property": "Bader charges", "method": {"name": "r²SCAN, with Bader's analysis of the density", "program": "our DFT code", "known_error": "In our tests on over 100 crystals, our DFT code's and VASP's mean charges of an element differed by 0.01 e in the median, and by about 0.3 e at most, in perchlorates, where our DFT code's match a calculation with all the electrons."}, "notes": ["Sites are numbered by element in the order of the structure's list, and are given only where an element's atoms differ by 0.05 e or more.", "A Bader charge is not an oxidation state: in a salt it's usually smaller, and in an alloy it also counts how the atoms share the space.", "Our own script averages the atoms' charges, and gives any maximum of the density on a bond between two like atoms of a non-metal or metalloid to those atoms.", "The values leave out spin–orbit coupling.", "The remaining notes are on the crystal's structure and ground state.", "The gap in r²SCAN is typically 20 to 30% too narrow, by our tests.", "With spin–orbit coupling a gap in r²SCAN is usually too narrow, so it needn't be nearer the real one than the gap without."], "structure": {"origin_choice": 2, "cell": {"a": 10.928}, "sites": [["Ac", "16c", 0, 0, 0], ["Sn", "16d", 0.5, 0.5, 0.5], ["O", "8a", 0.125, 0.125, 0.125], ["O", "48f", 0.4239, 0.125, 0.125]], "relaxed_in": "r²SCAN", "starting_structure": "a calculated one from the Alexandria database"}, "values": {"mean_charges_e": {"Ac": 2.28, "Sn": 2.55, "O": -1.38}, "charges_of_unlike_sites_e": {"O1": -1.46, "O2": -1.37}, "mean_basin_volumes_Å3": {"Ac": 20.9, "Sn": 10.5, "O": 14.4}}, "ground_state": {"method": "r²SCAN", "program": "our DFT code", "energy_above_hull_meV_per_atom": 0, "magnetic_order": "none"}, "run_times": {"this_property": ["Our DFT code, r²SCAN single point with Bader charges (22 atoms, 5×5×5 k-mesh): 39 s on 4 vCPUs (Intel Xeon)."]}}